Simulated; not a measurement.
{"formula": "Ba3MnN3", "space_group": "P6_3/m", "property": "vacancy", "of": {"defect": "Ba vacancy", "charge": 0}, "method": {"name": "r²SCAN supercell, relaxed in a fixed cell", "program": "dft", "known_error": "In 25 pure metals the vacancy's energy was 0.3 eV from the measured one on average and up to 1.1 eV off; no alloy or metallic compound was checked, and of magnetic compounds only two oxides, whose O vacancies were 0.3 and 0.9 eV too high."}, "notes": ["The remaining notes are on the crystal's structure and ground state.", "r²SCAN can give a metal moments that are too large, or that the real one lacks, and can choose the wrong order."], "caution": "The crystal's structure or ground state is in some doubt; see the notes after the results.", "values": {"formation_energy_with_its_atom_put_in_its_element_eV": null, "element_as": null, "change_of_net_moment_muB": null}, "structure": {"cell": {"a": 8.192, "c": 5.48}, "sites": [["Ba", "6h", 0.3626, 0.0834, 0.25], ["Mn", "2c", "1/3", "2/3", 0.25], ["N", "6h", 0.1331, 0.6829, 0.25]], "relaxed_in": "r²SCAN", "starting_structure": "a calculated one from the Materials Project"}, "ground_state": {"method": "r²SCAN", "program": "dft", "energy_above_hull_meV_per_atom": 0, "magnetic_order": "antiferromagnetic"}, "notes_on_the_results": {"notes": ["Its energy isn't settled. The crystal itself has a lower form, into which the defect lets it relax. With the atom put back, the supercell of 56 atoms relaxes to 4 meV per atom under the crystal, or 0.25 eV in all. There Ba has moved furthest, by 0.06 Å, and to within 0.1 Å the space group is P6_3/m. In a metal, so small a gain may come from the sampling of k-points. In a supercell of 56 atoms that repeats every 9.9 Å, the calculation gave 1.98 eV for the vacancy, against bcc Ba (space group Im-3m). The vacancy is set against the supercell relaxed without it, which lies 0.25 eV under the undistorted crystal. The cell's net moment changed by 0.06 μB. A lone vacancy's energy in this crystal may be very different, so nothing here counts as a value. A learned potential (PET-OMat) gave DFT its first guess.", "The remaining notes are on the crystal's structure and ground state.", "Without a U, r²SCAN may turn an insulating nitride with moments into a metal: in our tests HSE06 opened a gap of over 0.3 eV in 12 of 40 such metals."]}, "run_times": {"this_property": ["The learned potential PET-OMat, relaxations of a supercell with a vacancy (55 atoms, 1 defect position): 48 s on 16 vCPUs (AMD EPYC).", "r²SCAN relaxation in a fixed cell, 2 runs (18 k-points, spin-polarised): 7.9 min (56 atoms, 15 steps) and 8.8 min (55 atoms, 17 steps) on 16 vCPUs (AMD EPYC).", "r²SCAN single point, 4 runs (spin-polarised): from 2.0 min (14 atoms, 480 k-points) to 25 min (56 atoms, 120 k-points) on 16 vCPUs (AMD EPYC), summing to 49 min.", "r²SCAN single point (14 atoms, 72 k-points, spin-polarised): 4.3 min on 4 vCPUs (AMD EPYC).", "Together these used 18 vCPU-hours.", "Its runs, timed or not, include those on the perfect crystal, but not any shared ones behind its element's energy."]}}